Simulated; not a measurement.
{"formula": "Ti3MnB4", "space_group": "Pmmm", "property": "magnetic ground state among collinear orders", "method": {"name": "r²SCAN", "program": "dft", "known_error": "On metals of V to Ni other than oxides and halides in our tests, it told rightly whether a magnet has a net moment or is an antiferromagnet in 82 of 96, made strong magnets' net moments 14% too large on average, and gave moments to 13 of 22 that have no magnetic order. Its competing phases and elements may have used any of our builds. Put on one zero, their energies agreed within 0.13 meV per atom in nine of ten, but about one magnetic run in fifty ended in another state."}, "notes": ["The moments are spins alone, and a site's is that within a sphere whose radius is about 0.4 of its atom's shortest bond.", "A label such as Ti2 counts that element's sites, in the structure's order.", "Plain r²SCAN's moments in the antiferromagnetic metals that we tested were about right where the measured ones are large, but 1 to 2 μB too high where those are about 2 μB or less. Plain r²SCAN also gives moments, small or large, to many metals that have no magnetic order."], "caution": "Some of these results are doubtful; see the notes after them.", "values": {"magnetic_order": "antiferromagnetic", "kind_of_order_is_decided_in_this_method": false, "net_moment_μB_per_formula_unit": 0.0, "site_moments_μB": {"Ti2": [0.2, -0.2], "Mn": [0.94, -0.94]}, "list_of_orders": [{"order": "the ground state's order (spins opposed in none of the Mn–Mn pairs at 3.02 Å, none at 3.16 Å and all at 8.15 Å)", "energy_meV_per_magnetic_atom": -4.2}, {"order": "parallel spins", "energy_meV_per_magnetic_atom": 0}, {"order": "spins opposed in half of the Mn–Mn pairs at 3.02 Å, none at 3.16 Å and all at 8.15 Å (0.6 μB on Mn)", "energy_meV_per_magnetic_atom": 12.8}, {"order": "spins opposed in none of the Mn–Mn pairs at 3.02 Å, half at 3.16 Å and none at 8.15 Å", "energy_meV_per_magnetic_atom": 13.5}]}, "structure": {"cell": {"a": 3.017, "b": 3.164, "c": 8.154}, "sites": [["Ti", "1a", 0, 0, 0], ["Ti", "2s", 0.5, 0, 0.3203], ["Mn", "1g", 0, 0.5, 0.5], ["B", "2r", 0, 0.5, 0.2193], ["B", "2t", 0.5, 0.5, 0.1076]], "relaxed_in": "r²SCAN", "starting_structure": "a calculated one, made by putting other elements into a structure from the Materials Project or the Crystallography Open Database and relaxing it with the learned potential PET-OMat"}, "ground_state": {"method": "r²SCAN", "program": "dft", "energy_above_hull_meV_per_atom": 17}, "notes_on_the_results": {"notes": ["By their coarse meshes of k-points, the list's energies can be several meV off.", "The magnetic order is undecided, since the lowest states are too close to rank with confidence. The values are for one of them. Spins are parallel out to 7.01 Å, and opposed in all of the Mn–Mn pairs at 8.15 Å and in all at 8.69 Å. The spins form alternating (001) layers, 8.2 Å apart.", "This is the lowest state found from 16 collinear starts. The list's distances and energies, per Mn, are from rougher runs with fewer k-points, on the structure relaxed from parallel spins. With the full k-points, and relaxed only where that promised a gain, this state lies 3.6 meV per Mn below parallel spins. Relaxing this order promised next to no gain, so its structure is the one to which the parallel start relaxed. The list leaves out the state without moments, which lies at +20."]}}